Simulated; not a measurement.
{"formula": "LaMg5Zn2", "space_group": "Immm", "property": "plasma frequency and Fermi velocity", "method": {"name": "r²SCAN", "program": "The DFT code and BoltzTraP2 26.3.1", "known_error": "In our tests on 28 metals, its plasma frequencies missed the measured ones by 13% in the median and were mostly too high, most of all in the magnets Fe and FeSn, at 1.7 and 2.6 times the measured."}, "notes": ["BoltzTraP2 interpolated the bands from 192 irreducible k-points. The sums over the Fermi surface are at 300 K, without spin–orbit coupling. The plasma frequency is Drude's, unscreened. All electrons are taken to have one mean free path λ, which isn't calculated. Correlations that make electrons heavier are left out."], "structure": {"cell": {"a": 4.146, "b": 8.293, "c": 10.621}, "sites": [["La", "2a", 0, 0, 0], ["Mg", "2d", 0.5, 0, 0.5], ["Mg", "8l", 0, 0.1891, 0.3466], ["Zn", "4j", 0.5, 0, 0.2356]], "relaxed_in": "r²SCAN", "starting_structure": "a calculated one from the Alexandria database"}, "values": {"plasma_frequency_eV": 4.85, "rms_fermi_velocity_1e5_m_per_s": 7.2, "resistivity_times_mean_free_path_1e-16_ohm_m2": 15.8, "lowest_plasma_frequency_eV": 4.37, "highest_plasma_frequency_eV": 5.46, "resistivity_times_mean_free_path_along_best_axis_1e-16_ohm_m2": 12.0, "resistivity_times_mean_free_path_along_worst_axis_1e-16_ohm_m2": 19.3}, "ground_state": {"method": "r²SCAN", "program": "dft", "energy_above_hull_meV_per_atom": 7, "magnetic_order": "none"}, "notes_on_the_results": {"notes": ["The plasma frequency is 5.46 eV along a, 4.64 along c and 4.37 along b, with a root mean square of 4.85. On their own k-mesh, these sums have 0.40 states per eV and atom at the Fermi level.", "The resistivity times λ is 12.0 × 10⁻¹⁶ Ω m² along a, 18.1 along c and 19.3 along b, with a harmonic mean of 15.8."]}, "run_times": {"this_property": ["r²SCAN single point with band energies (8 atoms, 288 k-points, bands at 78 k-points): 13 s on 4 vCPUs (AMD EPYC).", "r²SCAN single point with band energies, 2 runs (8 atoms, 288 k-points): 8 s (bands at 192 k-points) and 14 s (bands at 320 k-points) on 16 vCPUs (AMD EPYC).", "BoltzTraP2, band interpolation and Boltzmann transport, 2 runs (8 atoms): 7 s (6 bands, 78 irreducible k-points) and 13 s (7 bands, 192 irreducible k-points) on 4 vCPUs (AMD EPYC).", "Together these used 8.1 vCPU-minutes."]}}